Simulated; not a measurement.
{"formula": "Cr5Ge3C", "space_group": "P6_3/mcm", "property": "plasma frequency and Fermi velocity", "method": {"name": "r²SCAN", "program": "The DFT code and BoltzTraP2 26.3.1", "known_error": "In our tests on 28 metals, its plasma frequencies missed the measured ones by 13% in the median and were mostly too high, most of all in the magnets Fe and FeSn, at 1.7 and 2.6 times the measured."}, "notes": ["BoltzTraP2 interpolated the bands from 280 irreducible k-points. The sums over the Fermi surface are at 300 K, without spin–orbit coupling. The plasma frequency is Drude's, unscreened. All electrons are taken to have one mean free path λ, which isn't calculated. Correlations that make electrons heavier are left out.", "These are the figures of the magnetic order that is given, and can change much with that order.", "The remaining notes are on the crystal's structure and ground state.", "r²SCAN puts the magnetic metals Cr, Fe and Co too low in energy beside many of their compounds, so one that has been made can seem unstable, most of all where that element is among its competing phases.", "A non-collinear magnetic order, of which none was calculated, may be lower.", "r²SCAN can give a metal moments that are too large, or that the real one lacks, and can choose the wrong order.", "r²SCAN's large moments on Cr made several metals' volumes over 5% too large in our tests."], "caution": "The crystal's structure or ground state is in some doubt; see the notes after the results.", "structure": {"cell": {"a": 7.249, "c": 5.15}, "sites": [["Cr", "4d", "1/3", "2/3", 0], ["Cr", "6g", 0.2203, 0, 0.25], ["Ge", "6g", 0.5952, 0, 0.25], ["C", "2b", 0, 0, 0]], "relaxed_in": "r²SCAN", "starting_structure": "a calculated one from the Materials Cloud three-dimensional crystals database, as copied in the data set Massive Atomic Diversity"}, "values": {"plasma_frequency_eV": 1.94, "rms_fermi_velocity_1e5_m_per_s": 1.75, "resistivity_times_mean_free_path_1e-16_ohm_m2": 24.8, "lowest_plasma_frequency_eV": 1.81, "highest_plasma_frequency_eV": 2.19, "resistivity_times_mean_free_path_along_best_axis_1e-16_ohm_m2": 19.3, "resistivity_times_mean_free_path_along_worst_axis_1e-16_ohm_m2": 28.9, "spin_polarisation_of_current_percent": 45}, "ground_state": {"method": "r²SCAN", "program": "dft", "energy_above_hull_meV_per_atom": 61, "magnetic_order": "ferrimagnetic"}, "notes_on_the_results": {"notes": ["The plasma frequency is 1.81 eV in the ab plane and 2.19 along c, with a root mean square of 1.94.", "The resistivity times λ is 28.9 × 10⁻¹⁶ Ω m² in the ab plane and 19.3 along c, with a harmonic mean of 24.8.", "The mean plasma frequency is 1.65 eV for the majority spin and 1.02 eV for the minority spin, which add in squares. In these sums the two spins have 0.53 and 0.08 states per eV and atom, with root-mean-square velocities of 1.60 and 2.56 × 10⁵ m/s. With one relaxation time, the current's spin polarisation is 45%, in favour of the majority spin.", "The remaining notes are on the crystal's structure and ground state.", "In its magnetic order, a distortion shifts atoms by up to 0.02 Å, which is averaged out in the structure that is given."]}, "run_times": {"this_property": ["r²SCAN single point with band energies, 5 runs (18 atoms, 490 k-points, spin-polarised): from 26 s (bands at 44 k-points) to 59 s (bands at 320 k-points) on 16 vCPUs (AMD EPYC), summing to 3.7 min.", "BoltzTraP2, band interpolation and Boltzmann transport, 3 runs (18 atoms): from 6 s (19 bands, 44 irreducible k-points) to 8 s (20 bands, 280 irreducible k-points) on 4 vCPUs (Intel Xeon), summing to 21 s.", "Together these used 60 vCPU-minutes."]}}